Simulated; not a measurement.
{"formula": "Ba4CrPa3O12", "space_group": "Im-3m", "property": "lattice thermal conductivity", "of": {"temperature_K": 300}, "method": {"name": "harmonic phonons by finite displacements in r²SCAN", "program": "Our DFT code for the forces and phonopy 4.13 for the interpolation, with our own scripts for the force constants and sums", "known_error": "In our tests of r²SCAN, 11 of 136 crystals with a measured structure had an imaginary mode, and in 7 crystals whose lowest mode was at 20i to 73i cm⁻¹, VASP's lay within 9 cm⁻¹ of it."}, "notes": ["The electrons are smeared by 0.15 eV, which weakens any anomaly that comes from the Fermi surface.", "The k-points can move a metal's low modes far: in our tests a denser mesh raised one by half in one metal, and made a large imaginary one real in another.", "The vibrations are calculated without spin–orbit coupling, which can shift them with such heavy atoms.", "The remaining notes are on the crystal's structure and ground state.", "Few compounds of Pa have been made, so a missing competing phase is likelier than usual.", "A partly filled 5f shell has several states in r²SCAN, and a calculation can end in one that is up to 0.1 eV per atom above the lowest, with another gap and another ranking of the magnetic orders.", "Without a U, r²SCAN can turn an insulating oxide or halide with moments into a metal.", "r²SCAN can give a metal moments that are too large, or that the real one lacks, and can choose the wrong order.", "r²SCAN puts the magnetic metals Cr, Fe and Co too low in energy beside many of their compounds, so this crystal's energy above the hull may be too high."], "caution": "Some of these results are doubtful; see the notes after them.", "values": {"conductivity_W_per_m_K": null}, "structure": {"cell": {"a": 8.696}, "sites": [["Ba", "8c", 0.25, 0.25, 0.25], ["Cr", "2a", 0, 0, 0], ["Pa", "6b", 0, 0.5, 0.5], ["O", "12d", 0.25, 0, 0.5], ["O", "12e", 0.2408, 0, 0]], "relaxed_in": "r²SCAN", "starting_structure": "a calculated one from the Alexandria database"}, "ground_state": {"method": "r²SCAN", "program": "our DFT code", "energy_above_hull_meV_per_atom": 133, "magnetic_order": "ferrimagnetic", "kind_of_order_is_decided_in_this_method": false}, "notes_on_the_results": {"notes": ["No conductivity was calculated, since the Boltzmann equation needs every phonon to be real.", "The imaginary modes weren't calculated again with more k-points, although too few can make one where the bands are steep.", "There are imaginary modes at 3 of the 3 wavevectors that were calculated. The lowest calculated mode is 135i cm⁻¹ at H. It has 100% of its kinetic energy on O. O moves furthest. So in r²SCAN the crystal would distort at 0 K, but that functional can invent such a mode in a magnetic metal. In our test it gave a stable ferromagnet (hcp Co) a mode of about 250i cm⁻¹ in two codes, where PBEsol has a real one at 266 cm⁻¹.", "The remaining notes are on the crystal's structure and ground state.", "The ground state's moments on protactinium are the spins alone, without the orbital moments that spin–orbit coupling brings. The real moments on protactinium, and their order, may be quite different, or they may vanish.", "The magnetic order is undecided, since the lowest states are too close to rank with confidence.", "The ground state's Fermi level lies about 0.2 eV above a gap of about 2.5 eV, with 2 electrons between them for every 20 atoms. r²SCAN puts the filled 5f levels of protactinium too high and the empty ones too low, which can close a gap, and then makes its magnetic order unreliable."]}, "run_times": {"this_property": ["Our DFT code, r²SCAN single point, 20 runs (spin-polarised): from 44 s (20 atoms, 6×6×6 k-mesh) to 25 min (40 atoms, 108 k-points) on 16 vCPUs, summing to 4.7 h.", "phonopy, phonon spectrum and thermal properties from given force constants (20 atoms): 3 s on 4 vCPUs (AMD EPYC).", "phonopy, phonon density of states from given force constants (20 atoms): 2 s on 4 vCPUs (AMD EPYC).", "Together these used 75 vCPU-hours."]}}